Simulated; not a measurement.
{"material": "amorphous Si₇₅Al₂₅ oxide", "nominal_atomic_percent": {"Al": 8.7, "O": 65.22, "Si": 26.09}, "how_its_cells_were_made": "The learned potential PET-MAD-S 1.6 cooled 6 melts of about 100 atoms (starting temperature 4000 to 4500 K) at 89 to 99 K/ps, with its pressure corrected to DFT's, to 45% of their starting temperature, and then to 300 K in a few ps. VASP, in r²SCAN+rVV10 without spin, then relaxed each glass's atoms and volume at 0 K. Springs kept the hot anions from pairing. So fast a quench leaves more disorder than a real glass has, and the composition may really crystallise or unmix.", "cell": "Number 2 of 6. One cell's values scatter about the glass's.", "atoms_in_the_cell": {"Al": 10, "O": 67, "Si": 26}, "structure": {"method": "A learned potential's quench, last relaxed in r²SCAN+rVV10 by our DFT code.", "cubic_cell_side_angstrom": 11.298, "positions_angstrom": {"Al": [[10.85, 8.63, 0.27], [5.31, 4.65, 1.42], [8.42, 3.83, 8.95], [5.98, 7.23, 1.45], [7.56, 10.87, 3.22], [10.01, 8.4, 6.89], [7.75, 7.83, 5.33], [5.68, 5.56, 5.65], [10.82, 1.07, 8.17], [9.86, 5.66, 6.77]], "O": [[10.49, 1.24, 0.46], [7.05, 5.01, 4.8], [7.17, 8.02, 0.54], [4.97, 8.17, 2.45], [4.14, 10.65, 2.96], [4.48, 5.45, 9.21], [8.56, 2.47, 5.03], [8.82, 7.04, 6.5], [8.91, 4.51, 3.19], [3.43, 0.99, 9.08], [6.16, 3.21, 1.02], [9.1, 9.45, 10.74], [0.19, 4.64, 10.57], [4.56, 1.56, 4.47], [5.59, 9.82, 6.89], [0.51, 0.49, 2.5], [3.03, 0.8, 6.51], [5.36, 1.1, 10.95], [0.12, 0.51, 5.01], [3.91, 7.95, 9.94], [1.87, 4.71, 3.9], [8.26, 2.67, 7.67], [1.16, 5.68, 1.58], [10.0, 9.31, 8.37], [2.19, 5.98, 6.14], [4.14, 8.87, 4.88], [5.04, 6.16, 0.35], [9.67, 0.66, 6.73], [9.58, 0.46, 9.49], [2.52, 5.86, 10.76], [7.56, 10.36, 8.59], [1.09, 4.98, 8.18], [9.11, 3.02, 10.3], [10.57, 9.47, 5.66], [7.12, 0.6, 6.43], [7.04, 4.78, 9.27], [1.65, 3.17, 1.67], [3.82, 1.71, 1.9], [11.15, 6.92, 6.97], [6.1, 7.37, 5.81], [8.05, 9.36, 6.21], [9.81, 4.88, 8.4], [11.21, 2.67, 8.63], [6.4, 9.82, 3.99], [2.05, 1.82, 4.17], [3.1, 3.42, 5.87], [1.85, 7.55, 8.37], [0.3, 7.27, 10.89], [5.61, 4.63, 7.05], [8.08, 7.16, 3.75], [6.58, 5.68, 2.24], [6.23, 0.9, 2.37], [4.12, 7.75, 7.33], [0.37, 10.12, 0.4], [10.81, 2.72, 3.68], [8.92, 11.16, 4.25], [10.13, 4.5, 5.57], [0.99, 0.22, 8.1], [3.72, 4.62, 2.04], [3.02, 9.94, 8.22], [5.23, 2.91, 9.0], [4.26, 5.52, 4.71], [3.43, 2.87, 10.92], [7.85, 1.18, 0.29], [8.01, 10.25, 1.71], [9.7, 8.21, 1.48], [1.82, 0.95, 0.3]], "Si": [[9.01, 10.15, 9.27], [7.09, 10.38, 7.02], [5.61, 4.45, 8.62], [4.62, 0.89, 2.99], [8.32, 1.71, 6.43], [9.23, 1.55, 10.84], [4.95, 8.5, 6.21], [0.99, 5.89, 11.28], [6.39, 1.65, 0.79], [2.65, 2.19, 0.88], [2.87, 4.89, 5.15], [4.37, 1.95, 9.95], [1.33, 6.37, 7.41], [2.58, 0.19, 7.97], [4.91, 9.33, 3.52], [9.6, 3.57, 4.36], [2.14, 4.6, 2.31], [0.53, 1.46, 3.79], [3.18, 1.9, 5.32], [8.39, 8.95, 0.92], [3.98, 6.38, 10.4], [10.11, 10.95, 5.31], [0.45, 0.32, 0.91], [7.72, 5.6, 3.48], [3.22, 8.38, 8.52], [11.25, 4.21, 9.03]]}}, "density": {"method": "The volume that VASP's r²SCAN+rVV10 gave after the learned potential's quench.", "known_error": "It was 4% from the measured density (root mean square) in 45 oxide glasses and dense films.", "g_per_cm3": 2.39}, "thermal_conductivity": {"method": "Calculated by the harmonic theory of Allen and Feldman, in r²SCAN+rVV10 without spin, by our plane-wave PAW DFT code. That relaxed the cell's atoms again at its volume, to 0.003 eV/Å, and found its force constants by perturbation theory, at 500 eV and Γ. They were interpolated to 4×4×4 wavevectors, with the long-ranged forces of the Born charges. A mode's diffusivity sums its couplings to the others by the heat flux, and we gave that sum's delta function a Gaussian's standard deviation of 1.5 meV, which is four spacings of the lower half of the modes. The modes have Bose–Einstein statistics, and the structure is frozen at every temperature. Anharmonicity, the long free paths of sound waves, any electrons' heat and a film's interfaces are left out.", "known_error": "It usually reads low, and it failed its check on films. For about 55 bulk oxide glasses at room temperature, it gave a median 0.8 of the measured value, and 0.65 to 1.1 for eight in ten. About a quarter of those were measured as diffusivities, which we multiplied by our own heat capacities. For 19 oxide and nitride films the median was 0.8 too, but that range was 0.5 to 1.6, and it predicted the changes between one laboratory's films no better than assuming none. In–Zn and In–Ga–Zn oxides read 0.45 to 0.75, and no oxide of Hf or Zr could be checked. Other temperatures are nearly unchecked, and the cold values can be much lower still, as Si₃N₄'s was at 100 K.", "at_300_k_w_per_m_k": 0.968, "along_x_y_and_z_at_300_k_w_per_m_k": [0.863, 1.06, 0.982], "by_temperature_w_per_m_k": {"100 K": 0.465, "150 K": 0.66, "200 K": 0.796, "250 K": 0.895, "300 K": 0.968, "400 K": 1.07, "500 K": 1.13, "600 K": 1.17}}, "dielectric_response": {"method": "Perturbation theory in r²SCAN+rVV10 by our DFT code, on a shifted 2×2×2 mesh, with the ions' part from the harmonic modes at Γ. One soft mode can dominate that part in a cell.", "known_error": "These weren't themselves checked against measurements. In 356 oxide cells both constants were a median 2% above those of a method in VASP, whose static constant erred by about 25% against measured oxides. That one was 1.6 to 1.8 times too high for five of nine films with much La or Zr, and only 0.4 to 0.6 of the four highest measured constants, those of Nb₂O₅, SrTa₂O₆, LaLuO₃ and a bismuth borate.", "electronic_dielectric_constant": 2.27, "static_dielectric_constant": 4.83, "mean_born_charges_e": {"Al": 2.68, "O": -1.64, "Si": 3.2}}, "run_times": ["r²SCAN+rVV10 relaxation, perturbation theory with a field and Allen–Feldman sums in our DFT code (103 atoms): 436 s on 16 vCPUs (AMD EPYC)."]}